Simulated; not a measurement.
{"formula": "CsBiS2", "space_group": "P2_1/c", "property": "large polarons", "method": {"name": "r²SCAN+rVV10, by Fröhlich's model and Feynman's solution of it, from the band masses, the Born charges and the vibrations at Γ, with the response to a field in r²SCAN", "program": "dft", "known_error": "In our tests on six simple semiconductors and halides, the electrons' coupling lay within 20% of the value that follows from measurements in five (listed by Devreese, arXiv:cond-mat/0004497) and was half of it in CuCl (whose measured phonon we took from memory), and holes, edges of d or f bands and compounds of Pb, Bi or Po weren't tested."}, "notes": ["Spin–orbit coupling is left out. Where an edge is made of the levels of Bi, other than s levels, it can change that carrier's mass severalfold, and the other values change with the mass.", "Masses are in electron masses, at the polar phonons' energy from each band edge, and α is the Fröhlich coupling. The model leaves out short-range forces, which can trap a carrier whatever its α.", "Here k is in the reciprocal vectors of the cell that is given.", "The remaining notes are on the crystal's structure and ground state.", "Without spin–orbit coupling, the gap in r²SCAN+rVV10 of a compound of Pb, Bi or Po can be far wider than the real one, as it is in PbTe and Bi₂Te₃.", "With spin–orbit coupling a gap in r²SCAN+rVV10 is usually too narrow, so it needn't be nearer the real one than the gap without."], "values": {"electron_frohlich_coupling": 2.83, "electron_polaron_binding_meV": 60, "electron_polaron_mass_m_e": null, "hole_frohlich_coupling": 3.92, "hole_polaron_binding_meV": 86, "hole_polaron_mass_m_e": 3.7, "mean_longitudinal_polar_phonon_meV": 22}, "structure": {"cell": {"a": 7.756, "b": 9.572, "c": 7.315, "beta": 101.67}, "sites": [["Cs", "4e", 0.1327, 0.0668, 0.285], ["Bi", "4e", 0.4174, 0.6657, 0.3543], ["S", "4e", 0.1903, 0.7477, 0.5376], ["S", "4e", 0.3228, 0.0888, 0.8024]], "relaxed_in": "r²SCAN+rVV10", "starting_structure": "a calculated one from the Materials Project"}, "ground_state": {"method": "r²SCAN+rVV10", "program": "dft", "energy_above_hull_meV_per_atom": 30, "magnetic_order": "none"}, "notes_on_the_results": {"notes": ["ε∞ is 5.37 and ε₀ is 15.8, and 1/ε∞ − 1/ε₀, as a mean over directions, is 0.122. The longitudinal polar modes that screen most lie between 8 and 38 meV. One mean stands for them only roughly.", "Electrons, at the zone-boundary point k = (0.5, 0, 0): the conductivity mass is 0.52, and α uses ⟨√m⟩² = 0.70. Summed over the polar modes, α is 2.83, and with a mean phonon of 20 meV the length √(ħ/2mω) is 16.4 Å. The polaron is bound by 59.9 meV, and its mass is 1.1. With the band's anisotropy, the coupling adds to the polaron's mass, to first order, as α = 3.68 would in a round band. By direction and band, the masses run from about 0.27 to 5.2 or more, so one mass stands for them only roughly. The conductivity mass and the polaron's mass are unsure, since they depend on how the band is interpolated and averaged between the calculated directions. So the polaron's mass counts as no value.", "Holes, at a point near k = (0.09, 0, 0.35): the conductivity mass is 1.4, and α uses ⟨√m⟩² = 1.4. Summed over the polar modes, α is 3.92, and with a mean phonon of 21 meV the length √(ħ/2mω) is 11.4 Å. The polaron is bound by 86.5 meV, and its mass is 3.7. By direction and band, the masses run from about 0.74 to 3.4 or more, so one mass stands for them only roughly.", "Each band within 0.12 eV of an edge is calculated out to 0.4 Å⁻¹ from it, and interpolated smoothly between the calculated directions. The conductivity mass is from the carriers' mean squared speed in those bands, by Boltzmann's weights. Their kT is set to two fifths of the phonons' energy, so that a parabolic band's current would be carried at that energy.", "For the coupling and the range of masses, a band is taken as a parabola in each direction, which understates α and the polaron's mass where it flattens further out. Where it doesn't reach the phonons' energy, the parabola is fitted where it comes nearest to that, and is rough. In the coupling, a split-off band counts by its Boltzmann factor at 300 K, or is left out if it's over 0.04 eV away and flat in some direction. A polaron's mass is the conductivity mass times the factor that Feynman's whole solution gives for the ellipsoid that best fits its band.", "The remaining notes are on the crystal's structure and ground state.", "The crystal lies 30 meV per atom above another structure of this formula, one built by analogy with a form of RbBiS₂, in space group R-3m."]}, "run_times": {"this_property": ["r²SCAN+rVV10 finite-difference Γ-point phonons with their ground state (16 atoms, 36 k-points): 2.9 min on 16 vCPUs (Intel Xeon).", "r²SCAN DFPT permittivity and Born charges with their ground state (16 atoms, 36 k-points, further k-points of its own for the field's response): 40 s on 16 vCPUs (AMD EPYC).", "r²SCAN+rVV10 single point with band energies, 2 runs (16 atoms, 20 k-points): 20 s (bands at 197 k-points) and 25 s (bands at 105 k-points) on 16 vCPUs (Intel Xeon).", "r²SCAN+rVV10 single point with band energies (16 atoms, 20 k-points, bands at 1 k-point): 25 s on 4 vCPUs (Intel Xeon).", "Together these used 71 vCPU-minutes."]}}